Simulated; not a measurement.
{"formula": "CuN4H12I4", "space_group": "C2/m", "property": "lattice thermal conductivity", "of": {"temperature_K": 300}, "method": {"name": "the phonons' Boltzmann equation by relaxation times, with three-phonon and isotope scattering but none by spins, and wave-like tunnelling between branches, on forces from r²SCAN+rVV10", "program": "The DFT code and phono3py 4.13, with our own scripts for the force constants", "known_error": "In our tests near 300 K, some in PBEsol, crystals that were too anharmonic for this method or had imaginary modes came out at 0.3 to 4 times the measured value."}, "notes": ["The crystal is taken as perfectly ordered, and any mixing of its elements on one kind of site, as in a solid solution, would usually lower the conductivity, and greatly if their masses differ widely.", "The forces are those of the ferromagnetic state that was calculated, at 0 K. Heat that the spins carry is left out, and so is their scattering of phonons. That scattering would lower the lattice's part, above all where the spins are disordered. In our test at 300 K, MnF₂, MnO and MnTe, and NiO and Fe₂O₃ with a U, came out at 0.7 to 1.4 times their measured conductivities, but Cr₂O₃ at 3.4 times.", "Hydrogen's zero-point motion is large, and its effect on the force constants is left out. An element's sites are numbered in the order in which the structure lists them.", "Wavevectors q are in the reciprocal axes of the conventional cell.", "The values leave out spin–orbit coupling.", "The remaining notes are on the crystal's structure and ground state.", "r²SCAN binds monovalent Cu in halides too weakly against divalent Cu and the metal, by 0.3 to 0.5 eV for each Cu atom in our tests against measurement. So it makes the real CuCl, CuBr and CuI unstable, and halides with less Cu too stable.", "Without a U, the gap in r²SCAN+rVV10 of a compound with moments on an open d shell can be several times too narrow.", "With spin–orbit coupling a gap in r²SCAN+rVV10 is usually too narrow, so it needn't be nearer the real one than the gap without.", "r²SCAN+rVV10 can choose the wrong magnetic order, or give one to a crystal that really has none."], "caution": "Some of these results are doubtful; see the notes after them.", "values": {"conductivity_W_per_m_K": null}, "structure": {"cell": {"a": 11.81, "b": 8.773, "c": 6.522, "beta": 111.86}, "sites": [["Cu", "2a", 0, 0, 0], ["N", "8j", 0.093, 0.1657, 0.2115], ["H", "8j", 0.036, 0.2513, 0.2187], ["H", "8j", 0.1358, 0.1285, 0.3701], ["H", "8j", 0.1584, 0.2149, 0.166], ["I", "4i", 0.1992, 0, 0.7814], ["I", "4i", 0.4077, 0, 0.2825]], "relaxed_in": "r²SCAN+rVV10", "starting_structure": "a calculated one from the Materials Project"}, "ground_state": {"method": "r²SCAN+rVV10", "program": "dft", "energy_above_hull_meV_per_atom": 53, "magnetic_order": "ferromagnetic", "kind_of_order_is_decided_in_this_method": false}, "notes_on_the_results": {"notes": ["The conductivity isn't settled, since the fitted force constants give imaginary phonons, among them one of 22i cm⁻¹ at q = (1/2, 1/2, 1/2) (in the Brillouin zone of C2/m), with 71% of its kinetic energy on I (58% on I2 and 13% on I1) and 18% on H, so the crystal may be unstable at 0 K in this method, though the error from the fit or the k-points can be as large in a soft mode.", "With the imaginary modes simply left out, phono3py gives 25 W/(m K) at 300 K, as a mean over directions, with principal values from 17 to 35. That is by relaxation times and tunnelling, and without four-phonon scattering. It may be far off, and counts as no value. In our test in DFT, five real crystals with modes of up to 110i cm⁻¹ came out at 0.3 to 1.9 times their measured conductivities.", "Its harmonic spectrum, by frozen waves, leaves it unsettled whether any mode is imaginary. The lowest came out at 7i cm⁻¹ at the zone-boundary point q = (1, 0, 0).", "The remaining notes are on the crystal's structure and ground state.", "The magnetic order is undecided, since the lowest states are too close to rank with confidence.", "The gap depends on the order: in r²SCAN+rVV10 and on the same k-points, another state, with opposed spins and no net moment, has a gap that is 0.06 eV wider."]}, "run_times": {"this_property": ["Drawing of randomly displaced supercells: 2 s on 4 vCPUs (AMD EPYC).", "r²SCAN+rVV10 single point, 74 runs (spin-polarised): from 11 s (63 atoms, 6 k-points) to 44 s (105 atoms, 12 k-points) on 16 vCPUs (AMD EPYC), summing to 33 min.", "PBEsol+U single point, 4 runs (21 atoms, spin-polarised): from 7 s (24 k-points, light settings) to 11 s (30 k-points) on 4 vCPUs (AMD EPYC), summing to 36 s.", "PBEsol+U search for the lowest filling of the orbitals, 2 runs (21 atoms, 12 k-points, spin-polarised, light settings): 7 to 8 s each on 4 vCPUs (AMD EPYC).", "PBEsol+U relaxation, 2 runs (21 atoms, spin-polarised): 16 s (120 k-points, 2 steps) and 23 s (30 k-points, 13 steps) on 16 vCPUs (AMD EPYC).", "PBEsol+U single point with band energies, 3 runs (21 atoms, 120 k-points, spin-polarised): from 13 s (bands at 15 k-points) to 24 s (bands at 90 k-points) on 16 vCPUs (AMD EPYC), summing to 51 s.", "PBEsol+U DFPT permittivity and Born charges with their ground state (21 atoms, 48 k-points, further k-points of its own for the field's response, spin-polarised): 95 s on 16 vCPUs (AMD EPYC).", "phono3py, harmonic phonons, after a fit of force constants to given forces (21 atoms, 350 q-points): 1.9 min on 16 vCPUs (AMD EPYC).", "phono3py, phonon Boltzmann transport by relaxation times with three-phonon scattering, after a fit of force constants to given forces (21 atoms, 350 q-points): 8.2 min on 16 vCPUs (AMD EPYC).", "Together these used 12 vCPU-hours."]}}